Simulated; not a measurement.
{"formula": "CoGa3", "space_group": "P4_2/mnm", "property": "relaxed structure and ground state", "method": {"name": "rev-vdW-DF2", "program": "VASP 6.6.1", "in_general": "The crystal is relaxed with density functional theory in VASP, a plane-wave PAW code, using rev-vdW-DF2, a nonlocal van der Waals functional, with spin. DFT starts from a learned potential's guess (PET-MAD or PET-OMat) where that lies near the starting structure, and from the starting structure too where the guess goes far. A few collinear magnetic orders are tried wherever a moment survives, and the relaxation keeps the starting symmetry unless such an order lowers it. All this is at 0 K, for perfectly ordered crystals, without zero-point energy, spin–orbit coupling or a Hubbard U. VASP gives the energies, forces and stresses, and our own optimiser moves the atoms and the cell, with the stress corrected for the finite cutoff."}, "values": {"volume_Å3_per_atom": 15.66, "density_g_per_cm3": 7.11, "formation_energy_eV_per_atom": -0.247, "band_gap_eV": 0.0, "magnetic_order": "none"}, "structure": {"cell": {"a": 6.234, "c": 6.448}, "sites": [["Co", "4f", 0.1556, 0.1556, 0], ["Ga", "4c", 0, 0.5, 0], ["Ga", "8j", 0.3486, 0.3486, 0.256]], "relaxed_in": "rev-vdW-DF2", "starting_structure": "a measured one from the Crystallography Open Database", "before_relaxation": {"space_group": "P4_2/mnm", "cell": {"a": 6.23, "c": 6.431}, "sites": [["Co", "4f", 0.1538, 0.1538, 0], ["Ga", "4c", 0, 0.5, 0], ["Ga", "8j", 0.348, 0.348, 0.2546]]}}, "measured": ["Measured at an unlisted temperature: a = 6.230 Å and c = 6.431 Å (Journal of Solid State Chemistry 164, 100, 2002; COD 1536084). The relaxed volume is 0.4% larger. In the measured cell, the relaxed fractional coordinates put every atom within 0.02 Å of its measured place."], "notes_on_the_results": {"notes": ["Relaxed CoGa₃: space group P4_2/mnm, 16 atoms in the primitive cell, 15.66 Å³ per atom, 7.11 g/cm³", "Neighbours: Co has 8 Ga (2 at 2.36, 2 at 2.37 and 4 at 2.48 Å) and 1 Co at 2.74 Å. Ga1 has 2 Co at 2.36 Å (180° apart) and 8 Ga (4 at 2.84 and 4 at 2.89 Å). Ga2 has 3 Co (1 at 2.37 and 2 at 2.48 Å) and 5 Ga (1 at 2.67, 2 at 2.84 and 2 at 2.89 Å).", "Formation energy: −0.247 eV per atom, from ferromagnetic hcp Co (space group P6_3/mmc) and α-Ga (space group Cmce).", "Magnetism: no moments. No lower state came from starting with parallel or opposed spins.", "Band gap (rev-vdW-DF2): none, as the valence and conduction bands overlap, by at least 0.62 eV. The density of states at the Fermi level, averaged over about 0.1 eV, is 0.22 per eV per atom."]}, "run_times": {"this_calculation": ["VASP, rev-vdW-DF2 single point, 13 runs: from 51 s (16 atoms, 3×3×3 k-mesh, spin-polarised, light settings) to 7.1 min (32 atoms, 4×4×4 k-mesh, spin-polarised, light settings) on 32 vCPUs, summing to 34 min.", "The learned potential PET-OMat, finite-difference Hessian to precondition DFT's relaxation (16 atoms): 8 s on 4 vCPUs (AMD EPYC).", "VASP, rev-vdW-DF2 relaxation (16 atoms, 5×5×5 k-mesh, 7 steps): 7.5 min on 32 vCPUs (AMD EPYC).", "VASP, rev-vdW-DF2 single point with band energies (16 atoms, 192 k-points, bands at 257 k-points): 13 min on 32 vCPUs (AMD EPYC).", "Together these used 29 vCPU-hours."]}}